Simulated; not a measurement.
{"formula": "Co2O3", "space_group": "Pbcn", "property": "spin–orbit splittings at the band edges", "method": {"name": "r²SCAN with spin–orbit coupling", "program": "dft", "known_error": "In our tests on 11 semiconductors with no atom heavier than tellurium, r²SCAN's split-off energies were typically 5% under the measured ones (in Carrier and Wei, arXiv:cond-mat/0403409), while its gaps are usually too narrow, and its spin splittings have had only one test against measurement (Sakano et al., arXiv:1205.3005)."}, "notes": ["The bands, and so the gap, were made self-consistent with spin–orbit coupling, with no atom moved.", "The crystal has an inversion, which with time reversal keeps every level twofold, so no band's spins are split.", "Coordinates of k are in the reciprocal axes of the conventional cell.", "The remaining notes are on the crystal's structure and ground state.", "In a compound of low-spin Fe, Co or Ni without moments, the gap in r²SCAN+U can be too wide as well as too narrow."], "caution": "The crystal's structure or ground state is in some doubt; see the notes after the results.", "values": {"r²SCAN_gap_without_the_coupling_eV": 1.21, "r²SCAN_gap_with_the_coupling_eV": 1.21, "valence_top_at": "near k = (0, 0.17, 0)", "conduction_bottom_at": "Γ", "valence_spin_splitting_meV": 0, "valence_spin_splitting_coefficient_α_eV_Å": 0, "conduction_spin_splitting_meV": 0, "conduction_spin_splitting_coefficient_α_eV_Å": 0}, "measured": ["Measured on Co2O3 (phase not stated): band gap 1.8 eV (approximate value)."], "structure": {"cell": {"a": 6.856, "b": 4.806, "c": 4.99}, "sites": [["Co", "8d", 0.1032, 0.2493, 0.035], ["O", "4c", 0, 0.5536, 0.25], ["O", "8d", 0.1513, 0.1079, 0.3927]], "relaxed_in": "r²SCAN+U (U = 2.3 eV on Co)", "starting_structure": "a guess, made by putting other elements into another crystal's structure, and relaxing or resizing it with learned potentials"}, "ground_state": {"method": "r²SCAN+U", "program": "dft", "energy_above_hull_meV_per_atom": 93, "magnetic_order": "none"}, "notes_on_the_results": {"notes": ["Without the coupling, neither edge is a threefold level that lies clear of the other bands, so no split-off energy is given.", "The remaining notes are on the crystal's structure and ground state.", "Another structure of this formula, one built by analogy with a form of Fe₂O₃, in space group R-3c, lies 49 meV per atom below the crystal."]}, "run_times": {"this_property": ["r²SCAN single point, 2 runs (20 atoms): 12 s (72 k-points) and 22 s (240 k-points) on 4 vCPUs (AMD EPYC).", "r²SCAN single point with band energies (20 atoms, 72 k-points, bands at 93 k-points): 8 s on 16 vCPUs (AMD EPYC).", "r²SCAN single point with band energies, 2 runs (20 atoms, 72 k-points): 11 s (bands at 7 k-points) and 13 s (bands at 14 k-points) on 4 vCPUs (AMD EPYC).", "r²SCAN+SOC single point with band energies (20 atoms, 72 k-points, with a search for the band edges over many further k-points): 13 s on 16 vCPUs (AMD EPYC).", "Together these used 9.5 vCPU-minutes."]}}